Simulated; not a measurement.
{"molecule": "ZnFBr", "what": "The cross section and rate for the ionisation of bromofluorozinc by electrons, with its polarisability, in the gas", "formula": "BrFZn", "about": "Each species is calculated as one molecule in vacuum, in its lowest form found. Molecules are chosen to fill series, and some have never been made.", "series": ["The ions of MFBr, in the gas", "The ions of ZnBrX, in the gas", "The ions of ZnFX, in the gas", "The ions of ZnF₂₋ₙBrₙ, in the gas"], "method": {"structure": "The lowest form found of the neutral, a singlet, from starts that the learned potential OrbMol-v2 proposed. It was relaxed in ωB97X-D3(BJ), in PySCF.", "cross_section": "The binary-encounter-Bethe (BEB) model of Kim and Rudd (Phys. Rev. A 50, 3954), a formula with no fitted constant, on the binding and kinetic energies of Hartree–Fock orbitals from PySCF 2.15.1. Those are in def2-TZVP. The level with the largest share (94%) of the orbital that ωB97X-D3(BJ)'s ion lacks is moved to ωB97M-V's vertical ionisation energy, as is any that lies above that, and the others keep Hartree–Fock's energies, which are often too deep. The rates depend strongly on those levels, so they're rougher than the peak. It's the total over all the ions that a collision gives, but leaves out excitation followed by autoionisation. Orbitals of like energies are listed together. Atoms beyond Ne have that basis uncontracted, and SBKJC core potentials, after Huo and Kim (Chem. Phys. Lett. 319, 576). Ionisation from those cores is left out.", "on_G₀W₀'s_levels": "The same sum, on ωB97X-D3(BJ)'s orbitals in that basis, with their binding energies from PySCF's G₀W₀ (density-fitted, by analytic continuation), and with no level moved. Each estimates a band of the photoelectron spectrum, without spin–orbit coupling, though beyond about 20 eV a real band often breaks up into satellites. Levels that DFT puts deeper than 40 eV only keep DFT's energies, and are marked so. A level's make-up is Löwdin's, in the free atoms' orbitals.", "dipole_and_polarisability": "ωB97M-V without its VV10 term, in PySCF, with all electrons in x2c-TZVPPall and diffuse functions. The polarisability is the electronic part alone, from the dipole in small static fields."}, "checks_against_measurements": ["On 13 measured peak cross sections of main-group molecules (etchants, CO2 and halides of Si, Ga, Ge and Sn), BEB on Hartree–Fock's levels is off by a mean of 1.54 Å² (20.6%), and it misses the limits that were set beforehand (20% in values, 50% in their differences, and 85% of those with the right sign). Its mean signed error is -9.8%, and its largest is 3.71 Å². Its differences between related molecules are 38% off, and 10 of the 11 that are clearly not zero have the right sign. On those 13, BEB on G₀W₀'s levels is off by 22.7%, and misses the limits too. On 7 more (alcohols, oxides of nitrogen and C2H2), which are too few to judge, the two are off by 12.5% and 20.6%, or 16.1% and 19.5% with a rough value for SiMe4.", "The rates, and the cross sections away from the peak, aren't checked.", "On 240 measured photoelectron bands up to 20 eV, of 50 small closed-shell molecules with no metal (matched in order), G₀W₀ is off by a mean of 0.24 eV (1.6%) and at most 1.0 eV, which passes the limit of 3% that was set beforehand. On 58 measured first bands of closed shells, many with heavy atoms, G₀W₀ is off by a mean of 0.15 eV (1.3%) and at most 0.5 eV, which passes the limit of 3% that was set beforehand. Radicals' aren't checked.", "On 16 measured polarisabilities (of hydrides, halides, three metallocenes and OsO4), ωB97M-V is off by a mean of 0.31 Å³ (3.6%), which passes the limit of 6% that was set beforehand, as do its trends. It had no case like this one, so this counts as unchecked."], "vertical_ionisation_energy_eV": {"ωB97M-V": 11.23, "PBE0-D3(BJ)": 11.22, "r²SCAN-D4": 11.09, "B2GP-PLYP-D3(BJ)": 11.26, "CCSD(T)": 11.29}, "Hartree–Fock_orbitals_[binding_eV,kinetic_eV,electrons]": [[11.7, 20.6, 4, "moved to the ionisation energy"], [13.3, 22.8, 2], [15.8, 87.6, 4], [16.3, 93.6, 2], [23.5, 287.0, 6], [23.5, 302.7, 4], [28.2, 22.3, 2], [40.7, 105.5, 2], [108.1, 151.1, 6], [160.3, 79.1, 2], [713.7, 1013.5, 2]], "BEB_cross_section_Å²": {"12 eV": 0.193, "15 eV": 1.08, "20 eV": 2.7, "30 eV": 4.88, "50 eV": 6.76, "70 eV": 7.25, "100 eV": 7.2, "200 eV": 6.07, "500 eV": 3.9, "1000 eV": 2.5}, "its_peak": {"eV": 80, "Å²": 7.29}, "BEB_rate_coefficient_for_Maxwellian_electrons_m³_per_s": {"kT = 2 eV": {"value": 1.5e-16, "with_the_methods'_highest_and_lowest_ionisation_energies": [1.4e-16, 1.6e-16]}, "kT = 3 eV": {"value": 1.4e-15, "with_the_methods'_highest_and_lowest_ionisation_energies": [1.3e-15, 1.4e-15]}, "kT = 5 eV": {"value": 9.4e-15, "with_the_methods'_highest_and_lowest_ionisation_energies": [9.2e-15, 9.7e-15]}, "kT = 10 eV": {"value": 4.9e-14, "with_the_methods'_highest_and_lowest_ionisation_energies": [4.9e-14, 5.1e-14]}}, "on_G₀W₀'s_levels": {"G₀W₀_levels_[binding_eV,kinetic_eV,electrons,make-up]": [[11.4, 25.8, 4, "96% Br 4p"], [13.0, 28.6, 2, "76% Br 4p"], [13.9, 91.0, 4, "94% F 2p"], [14.6, 104.2, 2, "68% F 2p"], [19.0, 257.4, 2, "82% Zn 3d"], [19.1, 297.8, 8, "98% Zn 3d"], [24.5, 17.0, 2, "93% Br 4s"], [35.1, 106.6, 2, "94% F 2s"], [92.2, 150.4, 6, "100% Zn 3p", "DFT's"], [139.4, 78.7, 2, "100% Zn 3s", "DFT's"], [672.5, 1012.9, 2, "100% F 1s", "DFT's"]], "BEB_cross_section_Å²": {"12 eV": 0.135, "15 eV": 1.02, "20 eV": 2.7, "30 eV": 5.11, "50 eV": 7.21, "70 eV": 7.8, "100 eV": 7.82, "200 eV": 6.72, "500 eV": 4.37, "1000 eV": 2.81}, "its_peak": {"eV": 84, "Å²": 7.88}, "BEB_rate_coefficient_for_Maxwellian_electrons_m³_per_s": {"kT = 2 eV": 1.3e-16, "kT = 3 eV": 1.3e-15, "kT = 5 eV": 9.4e-15, "kT = 10 eV": 5.1e-14}, "agreement": "Its first level, at 11.37 eV, is within 1% of ωB97M-V's vertical ionisation energy without its spin–orbit shift. Its peak is 8% above that on Hartree–Fock's levels, and its rate at kT = 3 eV is 4% below theirs."}, "in_ωB97M-V": {"dipole_moment_D": 0.95, "mean_polarisability_Å³": 6.44}, "atoms_in_ωB97X-D3(BJ)_Å": "Zn 0.000 0.000 0.000; F -1.333 0.592 0.961; Br 1.684 -0.745 -1.217", "run_times": ["ωB97X-D3(BJ) relaxations of a neutral species, with its vibrations, and its single points in four functionals and with spin–orbit coupling, and its ions at that structure, its Hartree–Fock orbitals and its dipole in small fields, in PySCF (3 atoms): 193 s on 4 vCPUs (AMD EPYC).", "ωB97X-D3(BJ) single points of a neutral and its cation, with the neutral's Hartree–Fock orbitals and G0W0 levels, in PySCF (3 atoms): 49 s on 4 vCPUs (AMD EPYC)."]}